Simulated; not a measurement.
{"formula": "BaP3", "space_group": "C2/m", "property": "lattice thermal conductivity", "of": {"temperature_K": 300}, "method": {"name": "the phonons' Boltzmann equation with three-phonon, four-phonon and isotope scattering, and wave-like tunnelling between branches, on forces from r²SCAN", "program": "The DFT code, phono3py 4.13 and FourPhonon 1.3, with our own scripts for the force constants", "known_error": "In our test of r²SCAN near 300 K on 44 crystals that are bonded in three dimensions, it lay typically 13% above single crystals' measured values and 50% above polycrystals', and one in ten was off by a factor of 2."}, "notes": ["The conductivity is a mean over directions, for the perfect lattice as it is at 0 K, whether or not that survives to this temperature.", "The force constants were fitted to the forces in 178 randomly displaced supercells, without the long-range forces of Born charges, for which the crystal's gap in r²SCAN is too narrow.", "The strongest bonds set the cubic forces' share, which says little of a loosely held atom.", "The carriers' medians are weighted by the heat that each mode carries, and that of the free path needn't be the product of the other two. These medians follow whichever modes still carry the heat, so more scattering can raise them.", "The carriers' speed along a direction is only its part that way, and the figures that name no direction are of the mean.", "Branches are counted from the lowest at each wavevector.", "The phonons' mesh has 1,386 wavevectors, and a listed mode's share of the heat is that of all its equivalent wavevectors together. The modes nearest Γ also stand for the longer waves that the mesh misses, so their shares, and those of the lowest frequencies, depend on the mesh.", "Tunnelling between branches is in the conductivity, and is left out of the shares of the heat and of the medians.", "An element's sites are numbered in the order in which the structure lists them.", "Wavevectors q are in the reciprocal axes of the conventional cell.", "The remaining notes are on the crystal's structure and ground state.", "A crystal with this formula and space group has been made, but this one began from another, predicted structure, and needn't have the same arrangement of atoms."], "caution": "The crystal's structure or ground state is in some doubt; see the notes after the results.", "structure": {"cell": {"a": 9.752, "b": 7.433, "c": 5.946, "beta": 113.72}, "sites": [["Ba", "4i", 0.1615, 0, 0.3522], ["P", "4i", 0.4787, 0, 0.1759], ["P", "8j", 0.1412, 0.2482, 0.8345]], "relaxed_in": "r²SCAN", "starting_structure": "a calculated one from the Alexandria database"}, "values": {"conductivity_W_per_m_K": 3.1, "conductivity_by_axis_W_per_m_K": {"a": 4.3, "b": 2.8, "c": 2.4}, "principal_conductivities_W_per_m_K": [2.1, 2.8, 4.3], "isotopically_pure_conductivity_W_per_m_K": 3.1, "conductivity_in_100_nm_grains_W_per_m_K": 2.0, "conductivity_by_axis_within_one_100_nm_grain_W_per_m_K": {"a": 2.9, "b": 1.9, "c": 1.5}, "frequency_below_which_heat_is_carried_in_100_nm_grains_cm-1": {"50%": 57, "90%": 107}, "percent_of_heat_by_the_lowest_three_branches_in_100_nm_grains": 64, "lattice_thermal_diffusivity_mm2_per_s": 2.1, "isochoric_heat_capacity_MJ_per_m3_K": 1.5, "heat_carriers": {"median_free_path_nm": 35, "median_speed_km_per_s": 2.3, "median_lifetime_ps": 13, "percent_of_heat_capacity_that_carries_half_the_heat": 0.95}, "heat_carriers_along_the_best_direction": {"median_speed_km_per_s": 2.0, "median_lifetime_ps": 12, "percent_of_heat_capacity_that_carries_half_the_heat": 0.71}, "heat_carriers_along_the_worst_direction": {"median_speed_km_per_s": 1.8, "median_lifetime_ps": 19, "percent_of_heat_capacity_that_carries_half_the_heat": 0.31}, "frequency_below_which_heat_is_carried_cm-1": {"50%": 45, "90%": 96}, "percent_of_heat_by_frequency_cm-1": {"0 to 20": 12, "20 to 40": 32, "40 to 60": 24, "60 to 80": 12, "80 to 100": 11, "100 to 120": 3, "120 to 140": 1, "over 140": 5}, "percent_of_heat_by_branch": {"1": 20, "2": 27, "3": 27, "4": 5, "5": 4, "6": 6, "7 to 24": 11}, "modes_that_carry_the_most_heat": [{"branch": 3, "at": "q = (0, 1/9, 0)", "equivalent_wavevectors": 2, "frequency_cm-1": 23, "speed_km_per_s": 4.4, "lifetime_ps": 92, "percent_of_heat": 3.3}, {"branch": 3, "at": "q = (1/7, 0, −1/11)", "equivalent_wavevectors": 2, "frequency_cm-1": 30, "speed_km_per_s": 4.9, "lifetime_ps": 64, "percent_of_heat": 3.0}, {"branch": 3, "at": "q = (0, 0, 1/11)", "equivalent_wavevectors": 2, "frequency_cm-1": 21, "speed_km_per_s": 3.8, "lifetime_ps": 93, "percent_of_heat": 2.6}, {"branch": 1, "at": "q = (1/7, 0, 0)", "equivalent_wavevectors": 2, "frequency_cm-1": 14, "speed_km_per_s": 2.9, "lifetime_ps": 160, "percent_of_heat": 2.5}, {"branch": 1, "at": "q = (0, 1/9, 1/11)", "equivalent_wavevectors": 4, "frequency_cm-1": 18, "speed_km_per_s": 2.3, "lifetime_ps": 120, "percent_of_heat": 2.0}, {"branch": 3, "at": "q = (1/7, 1/9, 0)", "equivalent_wavevectors": 4, "frequency_cm-1": 36, "speed_km_per_s": 4.6, "lifetime_ps": 25, "percent_of_heat": 1.7}, {"branch": 3, "at": "q = (1/7, 0, 0)", "equivalent_wavevectors": 2, "frequency_cm-1": 25, "speed_km_per_s": 4.6, "lifetime_ps": 38, "percent_of_heat": 1.5}, {"branch": 2, "at": "q = (1/7, 1/9, −1/11)", "equivalent_wavevectors": 4, "frequency_cm-1": 22, "speed_km_per_s": 2.5, "lifetime_ps": 64, "percent_of_heat": 1.3}], "heat_capacity_weighted_anharmonic_linewidth_percent_of_frequency": 1.5, "cubic_forces_at_classical_thermal_displacements_percent_of_harmonic": 18, "four_phonon_percent_of_heat_carrying_phonons_scattering": 8, "tunnelling_percent_of_conductivity": 2}, "ground_state": {"method": "r²SCAN", "program": "dft", "energy_above_hull_meV_per_atom": 34, "magnetic_order": "none"}, "notes_on_the_results": {"notes": ["The direction of the lowest principal value lies 1° from the normal to a and b.", "The conductivity would be 9% higher without four-phonon scattering, and 2% lower in the relaxation-time approximation.", "Our own correction for the longest sound waves, which phono3py's mesh samples poorly, gives 12% of the conductivity.", "The grains' walls are taken to scatter every phonon. The conductivity in grains includes 0.07 W/(m K) of tunnelling, which was calculated again with the walls' scattering added to the modes' widths. The values by axis within one grain include tunnelling.", "By the fitted force constants, the lowest optical mode at Γ is 55 cm⁻¹, with 74% of its kinetic energy on P (49% on P2 and 25% on P1) and 26% on Ba; and the lowest mode of the waves that double the cell, at q = (1/2, 1/2, 0), is 47 cm⁻¹, with 86% of its kinetic energy on Ba and 14% on P (13% on P2). A mode can be low because its atoms are heavy, so these shares needn't show which atom is held most loosely.", "A separate calculation of its harmonic spectrum, by frozen waves, found no imaginary mode at its own wavevectors.", "The remaining notes are on the crystal's structure and ground state.", "The crystal lies 34 meV per atom above another structure of this formula, one from the Materials Project in space group C2/m too but with its atoms arranged differently.", "In r²SCAN, a gap as narrow as this crystal's is often half the real one, or less."]}, "run_times": {"this_property": ["Drawing of randomly displaced supercells: 1 s on 4 vCPUs (Intel Xeon).", "r²SCAN single point, 182 runs: from 6 s (24 atoms, 36 k-points) to 81 s (40 atoms, 72 k-points) on 16 vCPUs, summing to 51 min.", "phono3py and FourPhonon, phonon Boltzmann transport with three-phonon scattering and randomly sampled four-phonon processes, after a fit of force constants to given forces (8 atoms, 1,386 three-phonon q-points): 7.0 min on 16 vCPUs (AMD EPYC).", "Together these used 16 vCPU-hours."]}}